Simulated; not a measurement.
{"series": "Guests put into the same voids of amorphous Mo₂C, in which only the guest changes", "guest": "Pt", "host": "amorphous Mo₂C", "what": "One extra Pt atom, put in turn into each cell's roomiest void and the roomiest that lies 4.5 Å or more from that, and the lowest way that was found out of the place in which it comes to rest. That can be the site of a host atom, which it has pushed away. These are single hops, often uphill or with neighbours moving too, and not a path across the film.", "method": "Plane-wave PAW DFT in our DFT code, in neutral cells at the host's own lattice, with a Gaussian smearing of 0.1 eV and no vibrational terms. r²SCAN relaxed the atoms to about 0.025 eV/Å, and ran climbing-image elastic bands to 0.06, at the one k-point (¼, ¼, ¼) and without the program's default test that a top has only one unstable direction. Its energies are single points with a search for lower electronic states, on a shifted 2×2×2 mesh, with a smooth cutoff centred on 570 eV, and are extrapolated to no smearing. PBEsol and RPBE have the same structures, scaled to the host's volume in that functional, with no relaxation or search of their own, so a very low barrier can come out negative. They start from r²SCAN's state, or for a foreign guest from V to Ni afresh, with a moment on it.", "search": "The learned potential PET-MAD-S 1.6 let the guest fall, up to six times, to any lower state that it found within 2 Å or behind a barrier under 0.3 eV. It then pulled it in up to 16 directions until it rested in a well 2 Å or more away, and relaxed up to six of those paths. r²SCAN ran up to four of the lowest. From r²SCAN's start, another learned potential then made bands to up to 32 points around the guest, and r²SCAN ran up to three of the lowest. Where r²SCAN met a lower start, both searches proposed again from there, for up to six rounds in all. r²SCAN's lowest band from the last start that moves the guest 1.8 Å or more is given, with any that ends in a well preferred. In 1 of the voids a like guest's result pointed to a much lower path or site, so its path, or its whole structure with this guest in its place, was tried too, with more rounds from any lower start. ", "definitions": "The solution energy is the cell's with the guest, less the host's and that of an atom of the guest's element. Where the host relaxed to a lower state once the guest was taken out, that state is the reference (host_settled_by_eV). The barrier is the path's top over its start, and the top over the element is the sum of those two. Any settling of the glass along the path counts in its top and end. An element's reference is its crystal, relaxed in each functional: face-centred cubic Pt. A rate is (kT/h) exp(−barrier/kT), with that prefactor assumed, for a guest that is already at the start. It ignores the hop back, and so is no rate of diffusion. Neighbours lie within 0.45 Å of the sum of the two covalent radii. Charges and volumes are Bader's, and are null where the program warned of unstable basins at or beside the guest, and for Be, whose charges proved erratic. Moments are Hirshfeld's, and in a host that is otherwise no magnet a small one on the cell alone may be an artefact. atoms_near lists those within 3.6 Å of the guest, by their x, y and z from it in Å. band is at the one k-point, and gives each image's distance of the guest from its start in Å, and its energy in eV. Of the other bands, an unfinished one was usually stopped as too high, so its top is no saddle, and one to no well ends under 0.05 eV below its top. band's_warnings are the program's own codes. estimated_change_at_a_relaxed_volume_eV comes from the pressures and the bulk modulus, and isn't included in any value.", "lab_check": "This missed its check. It rests on three loose measurements of Cu's activation energy, with a mark of 25% on average. The last probably includes the energy of solution, and our mean top over the element is 58% under it. We found no value that we could use for amorphous Ta–N, Ta–Si–N, Ti–Si–N, W–N or a carbide. In 32 scored cases in metallic glasses the same barrier was on average 53% off, and too low in all. So these single hops' barriers and rates shouldn't be taken for those of long-range diffusion. No solution energy was checked.", "known_errors": "Sites differ, so in nitrides and carbides a case's mean solution energy has a standard error of about 0.24 eV (34% of its typical size), and its mean barrier one of 0.23 eV (18%). In other hosts those are 0.16 eV (26%) and 0.18 eV (16%). A missed path leaves a barrier too high, and a missed site leaves a solution energy too high and usually its barrier too low. A settling of the glass that no run exposed counts as binding, and leaves a solution energy too low. The later rounds of the search lowered the first round's top by over 0.1 eV in 161 of 791 voids. In 5% of hops the motion across the top is chiefly the host's, so the barrier of the guest's own step may differ. In 15 cases, a search twice as hard from another seed moved 90 solution energies by a mean of 0.24 eV (31% of their mean size): 22 down and 14 up by over 0.1 eV, and at worst by 2.0. It moved 88 barriers by a mean of 0.29 eV (22% of their mean size): 22 down and 24 up by over 0.1 eV, and at worst by 2.5. It moved those 15 cases' mean barriers by a mean of 0.16 eV (12% of their mean size). Going from the one k-point to the mesh moved 1309 barriers of voids and vacancies by a mean of 0.05 eV (5% of their mean size), and a 3×3×3 mesh then moved 16 voids' barriers by a mean of 0.02 eV (1% of their mean size). VASP's r²SCAN, on the same structures, differed from 23 barriers by a mean of 0.005 eV (0.5% of their mean size). The test of a top's order left 13 voids' barriers unchanged, 12 of them in metallic glasses. Three more, in trial cells of nitrides, gave no comparison, as the repeat found a lower start. No larger cell was tried.", "the_host": {"cells": "3 periodic cells with no surface, chosen from four or five for a low energy and no strong Bragg peak, though so small a cell can be partly ordered or demixed. Learned potentials quenched them from the melt (NEP89, under 1 GPa, at about 40 and 200 K/ps). The learned PET-MAD-S 1.6 annealed each briefly and kept whichever of 470 or more local disturbances, swaps of unlike atoms among them, lowered it, and r²SCAN relaxed it to about zero stress. Such a glass can still settle further, and a deposited film can be more porous, less pure or crystalline.", "atoms_in_a_cell": {"C": 36, "Mo": 72}, "in_r²SCAN_without_spin": {"density_g_cm3": 9.02, "one_cell's_rough_bulk_modulus_GPa": 280, "states_at_the_Fermi_level_per_eV_and_atom": 0.53, "mean_Bader_charges_e": {"C": -1.48, "Mo": 0.74}}}, "over_the_voids": {"solution_energy_eV": {"count": 6, "mean": {"r²SCAN": 0.65, "PBEsol": 0.51, "RPBE": 0.65}, "r²SCAN's_range": [-0.33, 1.78], "r²SCAN's_standard_error": 0.36, "methods'_agreement_beyond_0.05_eV": {"on_each_member's_sign": {"agree": 6, "disagree": 0}, "on_each_pair's_order": {"agree": 13, "disagree": 2}}}, "barrier_eV": {"count": 6, "mean": {"r²SCAN": 2.11, "PBEsol": 2.23, "RPBE": 2.04}, "r²SCAN's_range": [1.15, 3.13], "r²SCAN's_standard_error": 0.35, "methods'_agreement_beyond_0.05_eV": {"on_each_member's_sign": {"agree": 6, "disagree": 0}, "on_each_pair's_order": {"agree": 14, "disagree": 0}}}, "top_over_the_element_eV": {"count": 6, "mean": {"r²SCAN": 2.76, "PBEsol": 2.75, "RPBE": 2.69}, "r²SCAN's_range": [3.37], "r²SCAN's_standard_error": 0.2, "methods'_agreement_beyond_0.05_eV": {"on_each_member's_sign": {"agree": 6, "disagree": 0}, "on_each_pair's_order": {"agree": 10, "disagree": 2, "too_close_to_tell": 3}}}}, "voids": [{"cell": 1, "solution_energy_eV": {"r²SCAN": -0.33, "PBEsol": -0.26, "RPBE": -0.08}, "barrier_eV": {"r²SCAN": 2.92, "PBEsol": 3.19, "RPBE": 2.71}, "top_over_the_element_eV": {"r²SCAN": 2.59, "PBEsol": 2.93, "RPBE": 2.63}, "end_over_start_eV": {"r²SCAN": 2.53, "PBEsol": 2.67, "RPBE": 2.36}, "log10_of_the_hop's_rate_per_s": {"100 °C": {"r²SCAN": -26.6, "PBEsol": -30.2, "RPBE": -23.7, "spread": 6.5}, "400 °C": {"r²SCAN": -8.7, "PBEsol": -10.8, "RPBE": -7.1, "spread": 3.7}}, "in_r²SCAN": {"start's_distance_from_the_void_Å": 1.0, "at_the_start": {"neighbours": {"C": {"count": 1, "shortest_Å": 2.18, "mean_Å": 2.18}, "Mo": {"count": 8, "shortest_Å": 2.57, "mean_Å": 2.79}}, "charge_e": -1.04, "volume_Å³": 20.3, "moment_μB": 0.0}, "host_atoms_displaced_over_1_Å_at_the_start": {"C": 2, "Mo": 2}, "rise_in_the_cell's_pressure_on_insertion_GPa": 2.28, "estimated_change_at_a_relaxed_volume_eV": {"solution_energy": -0.08, "barrier": -0.35}, "at_the_top": {"neighbours": {"Mo": {"count": 6, "shortest_Å": 2.43, "mean_Å": 2.62}}, "charge_e": -1.11, "volume_Å³": 21.8, "moment_μB": 0.0, "atoms_near": "Mo -1.94 -1.45 -0.01; Mo 2.07 1.28 -0.61; Mo 1.73 -0.97 1.60; C -2.43 0.84 -0.23; Mo -0.40 0.73 2.60; Mo -0.92 2.44 -0.85; Mo -1.02 0.19 -2.56; C 3.12 0.52 0.97; Mo -0.58 -1.69 2.86; C 1.05 3.12 -0.78; C -0.33 -2.93 -1.76; Mo -2.13 2.43 1.41"}, "moving_most_across_the_top": "the guest", "at_the_end": {"neighbours": {"C": {"count": 1, "shortest_Å": 2.28, "mean_Å": 2.28}, "Mo": {"count": 8, "shortest_Å": 2.49, "mean_Å": 2.74}}, "charge_e": -1.13, "volume_Å³": 20.4, "moment_μB": 0.0}, "jump_Å": 2.29, "neighbours_left_behind": 4, "other_atoms_that_moved_over_1_Å": ["Mo 1.6", "C 1.3"], "band": [[0.0, 0.0], [0.1, 0.08], [0.1, 0.08], [0.1, 0.18], [0.1, 0.5], [0.3, 1.15], [0.7, 1.72], [1.1, 2.56], [1.7, 3.05], [2.2, 2.71], [2.3, 2.59]], "other_bands'_tops_eV": ["3.73 (unfinished)", "4.93 (unfinished)"], "moved_with_spin": false, "rise_in_the_cell's_pressure_from_start_to_top_GPa": 3.05}}, {"cell": 1, "doubts": ["Some of these results are doubtful; see the notes after them."], "solution_energy_eV": {"r²SCAN": 0.38, "PBEsol": 0.41, "RPBE": 0.44}, "barrier_eV": {"r²SCAN": 2.42, "PBEsol": 2.62, "RPBE": 2.42}, "top_over_the_element_eV": {"r²SCAN": 2.81, "PBEsol": 3.02, "RPBE": 2.86}, "end_over_start_eV": {"r²SCAN": 2.17, "PBEsol": 2.33, "RPBE": 2.18}, "log10_of_the_hop's_rate_per_s": {"100 °C": {"r²SCAN": -19.9, "PBEsol": -22.4, "RPBE": -19.8, "spread": 2.6}, "400 °C": {"r²SCAN": -5.0, "PBEsol": -6.4, "RPBE": -5.0, "spread": 1.4}}, "in_r²SCAN": {"start's_distance_from_the_void_Å": 0.5, "at_the_start": {"neighbours": {"C": {"count": 1, "shortest_Å": 2.04, "mean_Å": 2.04}, "Mo": {"count": 10, "shortest_Å": 2.62, "mean_Å": 2.8}}, "charge_e": -0.88, "volume_Å³": 17.7, "moment_μB": 0.0, "atoms_near": "C -0.15 2.02 -0.28; Mo 0.95 -0.21 2.43; Mo 2.24 -0.41 -1.33; Mo -2.26 1.33 -0.50; Mo -1.17 -2.40 0.18; Mo -0.18 -1.66 -2.16; Mo -1.87 -0.31 2.03; Mo 0.23 1.59 -2.27; Mo 1.85 2.12 0.35; C -0.28 -1.93 2.14; C 1.47 -2.39 -0.95; Mo -0.78 2.47 1.65; Mo 1.67 -2.47 1.17; C -2.88 -1.47 0.44; C 2.52 1.26 2.14"}, "host_atoms_displaced_over_1_Å_at_the_start": {"C": 1}, "rise_in_the_cell's_pressure_on_insertion_GPa": 3.41, "estimated_change_at_a_relaxed_volume_eV": {"solution_energy": -0.17, "barrier": -0.12}, "at_the_top": {"neighbours": {"Mo": {"count": 9, "shortest_Å": 2.38, "mean_Å": 2.71}}, "charge_e": -1.27, "volume_Å³": 19.3, "moment_μB": 0.0, "atoms_near": "Mo 0.93 -2.18 -0.27; Mo 1.38 2.05 0.15; Mo -1.25 1.27 -1.84; Mo -1.16 1.26 1.94; Mo -2.48 -0.66 0.42; Mo 1.56 -0.34 -2.31; Mo 0.06 -1.86 2.24; Mo -1.50 -1.66 -1.96; C 0.85 2.03 2.15; C 2.78 0.99 -0.92; Mo 2.93 -0.27 0.94; C -0.53 -0.11 -3.14; C -1.80 -1.11 2.51; C 2.33 -2.20 1.33"}, "moving_most_across_the_top": "C, 3.9 Å from the guest", "at_the_end": {"neighbours": {"Mo": {"count": 9, "shortest_Å": 2.38, "mean_Å": 2.7}}, "charge_e": -1.27, "volume_Å³": 19.1, "moment_μB": 0.0}, "jump_Å": 2.35, "neighbours_left_behind": 6, "other_atoms_that_moved_over_1_Å": ["C 1.2"], "band": [[0.0, 0.0], [0.1, 0.09], [0.1, 0.31], [0.2, 0.44], [0.6, 0.56], [1.0, 0.99], [1.4, 1.7], [1.9, 2.08], [2.3, 2.19], [2.4, 2.43], [2.4, 2.11]], "other_bands'_tops_eV": ["2.65 (unfinished)", "2.71 (unfinished)", "2.80 (unfinished)", "2.87 (unfinished)", "3.99 (unfinished)"], "proposed_paths_that_gave_no_band": 1, "moved_with_spin": false, "rise_in_the_cell's_pressure_from_start_to_top_GPa": 1.01}, "notes_on_the_results": {"doubts": ["The motion across the top is chiefly that of other atoms, so the barrier of the hopping atom's own step may differ."]}}, {"cell": 2, "solution_energy_eV": {"r²SCAN": 1.78, "PBEsol": 1.24, "RPBE": 1.6}, "barrier_eV": {"r²SCAN": 1.15, "PBEsol": 1.23, "RPBE": 1.06}, "top_over_the_element_eV": {"r²SCAN": 2.93, "PBEsol": 2.47, "RPBE": 2.66}, "end_over_start_eV": {"r²SCAN": -0.8, "PBEsol": -0.78, "RPBE": -0.71}, "log10_of_the_hop's_rate_per_s": {"100 °C": {"r²SCAN": -2.6, "PBEsol": -3.7, "RPBE": -1.4, "spread": 2.3}, "400 °C": {"r²SCAN": 4.6, "PBEsol": 4.0, "RPBE": 5.2, "spread": 1.2}}, "in_r²SCAN": {"start's_distance_from_the_void_Å": 1.5, "at_the_start": {"neighbours": {"C": {"count": 2, "shortest_Å": 2.15, "mean_Å": 2.16}, "Mo": {"count": 9, "shortest_Å": 2.52, "mean_Å": 2.77}}, "charge_e": -0.71, "volume_Å³": 16.9, "moment_μB": 0.0, "atoms_near": "C 0.78 -0.26 1.99; C -0.10 0.15 -2.15; Mo 0.84 -1.90 -1.43; Mo 2.50 0.46 0.18; Mo -1.63 1.68 -1.08; Mo -1.19 0.44 2.28; Mo -0.27 -2.14 1.64; Mo 1.05 1.89 -1.86; Mo -1.90 -0.95 -2.12; Mo -2.93 -0.63 0.27; C -2.32 1.82 0.85; Mo -0.33 2.89 1.16; C -2.24 -1.25 2.18; Mo 1.53 1.59 2.71"}, "host_atoms_displaced_over_1_Å_at_the_start": {"C": 4}, "rise_in_the_cell's_pressure_on_insertion_GPa": 2.21, "estimated_change_at_a_relaxed_volume_eV": {"solution_energy": -0.07, "barrier": -0.07}, "at_the_top": {"neighbours": {"C": {"count": 2, "shortest_Å": 1.94, "mean_Å": 1.99}, "Mo": {"count": 8, "shortest_Å": 2.47, "mean_Å": 2.73}}, "charge_e": -0.61, "volume_Å³": 16.6, "moment_μB": 0.0}, "moving_most_across_the_top": "C, 1.9 Å from the guest", "at_the_end": {"neighbours": {"C": {"count": 1, "shortest_Å": 2.08, "mean_Å": 2.08}, "Mo": {"count": 10, "shortest_Å": 2.57, "mean_Å": 2.86}}, "charge_e": -0.84, "volume_Å³": 17.9, "moment_μB": 0.0}, "jump_Å": 2.44, "neighbours_left_behind": 6, "other_atoms_that_moved_over_1_Å": ["C 2.4", "Mo 1.0"], "band": [[0.0, 0.0], [0.6], [0.5, 0.21], [0.2, -0.06], [0.2, 0.12], [0.3, 0.25], [1.1, 0.23], [1.9, -0.84], [2.1, -0.96], [2.1, -0.65], [2.4, -0.9]], "band's_warnings": ["neb_end_point"], "other_bands'_tops_eV": ["1.08", "1.08", "1.12", "1.20", "1.48 (unfinished)"], "moved_with_spin": false, "rise_in_the_cell's_pressure_from_start_to_top_GPa": 0.86}}, {"cell": 2, "solution_energy_eV": {"r²SCAN": 1.58, "PBEsol": 1.42, "RPBE": 1.58}, "barrier_eV": {"r²SCAN": 1.79, "PBEsol": 1.7, "RPBE": 1.75}, "top_over_the_element_eV": {"r²SCAN": 3.37, "PBEsol": 3.12, "RPBE": 3.33}, "end_over_start_eV": {"r²SCAN": -0.2, "PBEsol": -0.22, "RPBE": -0.38}, "log10_of_the_hop's_rate_per_s": {"100 °C": {"r²SCAN": -11.3, "PBEsol": -10.1, "RPBE": -10.7, "spread": 1.2}, "400 °C": {"r²SCAN": -0.2, "PBEsol": 0.4, "RPBE": 0.1, "spread": 0.6}}, "in_r²SCAN": {"start's_distance_from_the_void_Å": 1.3, "at_the_start": {"neighbours": {"C": {"count": 1, "shortest_Å": 2.17, "mean_Å": 2.17}, "Mo": {"count": 9, "shortest_Å": 2.53, "mean_Å": 2.75}}, "charge_e": -0.77, "volume_Å³": 17.2, "moment_μB": 0.0, "atoms_near": "C 2.00 0.17 -0.82; Mo 1.12 -1.84 -1.34; Mo -0.92 0.21 2.43; Mo -2.53 -0.57 0.39; Mo 1.22 2.29 -0.50; C -0.07 1.97 1.79; Mo -1.77 0.20 -2.09; C -0.53 1.92 -2.00; Mo -1.45 2.46 0.10; Mo -0.14 -2.64 1.13; Mo 1.83 0.81 2.11; Mo 0.98 0.55 -2.79; C 0.55 -1.15 2.73; C -0.23 -1.15 -2.86; Mo 3.17 -1.12 0.44; C 1.84 -2.83 0.41; C -3.10 1.41 -0.65"}, "host_atoms_displaced_over_1_Å_at_the_start": {"C": 1, "Mo": 1}, "rise_in_the_cell's_pressure_on_insertion_GPa": 3.14, "estimated_change_at_a_relaxed_volume_eV": {"solution_energy": -0.14, "barrier": 0.03}, "at_the_top": {"neighbours": {"C": {"count": 3, "shortest_Å": 2.28, "mean_Å": 2.3}, "Mo": {"count": 8, "shortest_Å": 2.52, "mean_Å": 2.73}}, "charge_e": -0.71, "volume_Å³": 17.0, "moment_μB": 0.0, "atoms_near": "C -2.05 0.32 -0.94; C 1.32 0.82 1.67; C 0.76 0.75 -2.08; Mo -0.70 -1.04 -2.19; Mo 0.15 2.55 0.19; Mo 0.54 -1.04 2.31; Mo -0.75 -2.48 0.36; Mo 2.41 1.13 -0.45; Mo -2.39 0.40 1.21; Mo -1.16 1.69 -2.26; Mo 1.82 -2.30 -0.93; C 3.17 -0.83 -0.81; Mo -0.32 2.10 2.75"}, "moving_most_across_the_top": "the guest", "at_the_end": {"neighbours": {"Mo": {"count": 11, "shortest_Å": 2.47, "mean_Å": 2.83}}, "charge_e": -1.17, "volume_Å³": 18.7, "moment_μB": 0.0}, "jump_Å": 3.0, "neighbours_left_behind": 5, "other_atoms_that_moved_over_1_Å": ["C 2.0", "Mo 1.6", "Mo 1.5"], "band": [[0.0, 0.0], [0.9, 1.27], [1.7, 1.73], [2.2, 1.18], [2.8, 0.92], [2.9, 0.44], [3.0, 0.05]], "other_bands'_tops_eV": ["2.05", "2.05 (unfinished)", "2.11 (unfinished)", "2.24 (unfinished)", "2.43 (unfinished)", "2.92 (unfinished)"], "moved_with_spin": false, "rise_in_the_cell's_pressure_from_start_to_top_GPa": -0.32}}, {"cell": 3, "solution_energy_eV": {"r²SCAN": 0.64, "PBEsol": 0.62, "RPBE": 0.57}, "barrier_eV": {"PBEsol": 1.21, "RPBE": 1.23}, "top_over_the_element_eV": {"PBEsol": 1.83, "RPBE": 1.8}, "end_over_start_eV": {"PBEsol": 0.95, "RPBE": 1.02}, "log10_of_the_hop's_rate_per_s": {"100 °C": {"r²SCAN": -3.9, "PBEsol": -3.4, "RPBE": -3.7, "spread": 0.5}, "400 °C": {"r²SCAN": 3.8, "PBEsol": 4.1, "RPBE": 3.9, "spread": 0.3}}, "in_r²SCAN": {"start's_distance_from_the_void_Å": 0.7, "at_the_start": {"neighbours": {"C": {"count": 1, "shortest_Å": 2.21, "mean_Å": 2.21}, "Mo": {"count": 9, "shortest_Å": 2.59, "mean_Å": 2.74}}, "charge_e": -0.91, "volume_Å³": 17.6, "moment_μB": 0.0, "atoms_near": "C 2.01 0.70 0.58; Mo -0.91 2.21 1.00; Mo -0.42 -2.46 0.83; C -0.81 -2.06 -1.43; Mo 1.94 1.07 -1.49; Mo -2.41 -0.95 -0.66; Mo 1.05 0.27 2.46; Mo -0.14 -0.45 -2.76; Mo -1.87 -0.39 2.06; Mo -1.71 1.56 -1.64; Mo 2.66 -1.22 0.35; C 2.26 -1.23 -1.67; C 0.24 1.58 -2.66; Mo 1.84 2.71 0.91; C 0.56 2.26 2.59; Mo 1.06 -2.98 -1.54"}, "host_atoms_displaced_over_1_Å_at_the_start": {"C": 2}, "rise_in_the_cell's_pressure_on_insertion_GPa": 4.36, "estimated_change_at_a_relaxed_volume_eV": {"solution_energy": -0.27, "barrier": 0.11}, "at_the_top": {"neighbours": {"C": {"count": 1, "shortest_Å": 2.56, "mean_Å": 2.56}, "Mo": {"count": 7, "shortest_Å": 2.52, "mean_Å": 2.76}}, "charge_e": -0.9, "volume_Å³": 20.0, "moment_μB": 0.0}, "moving_most_across_the_top": "the guest", "at_the_end": {"neighbours": {"C": {"count": 1, "shortest_Å": 2.03, "mean_Å": 2.03}, "Mo": {"count": 9, "shortest_Å": 2.57, "mean_Å": 2.83}}, "charge_e": -0.9, "volume_Å³": 19.7, "moment_μB": 0.0}, "jump_Å": 2.22, "neighbours_left_behind": 5, "other_atoms_that_moved_over_1_Å": ["Mo 1.6", "Mo 1.3", "Mo 1.1", "C 1.1"], "band": [[0.0, 0.0], [0.1, 0.04], [0.2, 0.24], [0.5, 0.4], [0.4, 0.54], [1.3, 1.26], [2.2, 0.97]], "band's_warnings": ["neb_end_point"], "other_bands'_tops_eV": ["2.31", "2.21 (unfinished)", "2.74 (unfinished)", "2.84 (unfinished)", "2.95 (unfinished)", "3.92 (unfinished)"], "moved_with_spin": false, "rise_in_the_cell's_pressure_from_start_to_top_GPa": -0.99}}, {"cell": 3, "took_the_site_of_a_host_atom": "Mo", "solution_energy_eV": {"r²SCAN": -0.16, "PBEsol": -0.35, "RPBE": -0.18}, "barrier_eV": {"r²SCAN": 3.13, "PBEsol": 3.45, "RPBE": 3.06}, "top_over_the_element_eV": {"r²SCAN": 2.97, "PBEsol": 3.11, "RPBE": 2.88}, "end_over_start_eV": {"r²SCAN": 1.77, "PBEsol": 2.1, "RPBE": 1.8}, "log10_of_the_hop's_rate_per_s": {"100 °C": {"r²SCAN": -29.3, "PBEsol": -33.8, "RPBE": -28.5, "spread": 5.3}, "400 °C": {"r²SCAN": -10.3, "PBEsol": -12.7, "RPBE": -9.8, "spread": 2.9}}, "in_r²SCAN": {"start's_distance_from_the_void_Å": 2.2, "at_the_start": {"neighbours": {"C": {"count": 1, "shortest_Å": 2.4, "mean_Å": 2.4}, "Mo": {"count": 10, "shortest_Å": 2.59, "mean_Å": 2.81}}, "charge_e": -1.17, "volume_Å³": 19.4, "moment_μB": 0.0, "atoms_near": "C 0.88 -0.70 2.12; Mo 0.45 1.30 -2.20; Mo -1.29 -1.99 -1.08; Mo 1.09 -2.31 0.61; Mo -0.03 1.22 2.34; Mo -1.26 2.41 -0.01; Mo 1.65 2.33 0.07; Mo 2.54 0.20 1.33; Mo -2.60 -0.19 1.45; Mo -2.46 0.48 -1.68; Mo 2.61 -0.52 -1.69; Mo -0.68 -1.76 2.90; C 1.09 -0.62 -3.23; C -2.25 1.89 1.84; C 2.49 1.67 -1.74; C 0.53 -3.27 -1.18; C -1.26 2.46 -2.18"}, "host_atoms_displaced_over_1_Å_at_the_start": {"C": 2, "Mo": 2}, "rise_in_the_cell's_pressure_on_insertion_GPa": 3.11, "estimated_change_at_a_relaxed_volume_eV": {"solution_energy": -0.14, "barrier": -0.18}, "at_the_top": {"neighbours": {"Mo": {"count": 8, "shortest_Å": 2.48, "mean_Å": 2.79}}, "charge_e": -0.98, "volume_Å³": 20.4, "moment_μB": 0.0, "atoms_near": "Mo 0.72 -1.98 -1.30; Mo -0.73 -0.48 2.34; C -0.55 1.83 1.75; Mo 0.53 2.58 -0.05; C -2.13 -0.27 -1.68; Mo -0.56 0.84 -2.57; Mo -2.03 -2.01 -0.41; Mo 1.64 1.19 2.11; Mo 2.05 0.90 -1.95; Mo -2.17 2.30 0.29; C 0.66 2.56 -2.11; C 2.56 -0.68 2.19; Mo -3.41 0.04 0.70"}, "moving_most_across_the_top": "the guest", "at_the_end": {"neighbours": {"C": {"count": 1, "shortest_Å": 2.11, "mean_Å": 2.11}, "Mo": {"count": 11, "shortest_Å": 2.54, "mean_Å": 2.9}}, "charge_e": -1.04, "volume_Å³": 19.5, "moment_μB": 0.0}, "jump_Å": 2.87, "neighbours_left_behind": 6, "other_atoms_that_moved_over_1_Å": ["Mo 2.0", "Mo 1.3", "C 1.0"], "band": [[0.0, 0.0], [0.0, 0.45], [0.3, 1.32], [1.0, 1.55], [1.1, 2.72], [1.7, 3.3], [2.4, 2.74], [2.7, 2.46], [2.5, 2.89], [2.6, 2.15], [2.9, 1.75]], "other_bands'_tops_eV": ["3.95", "4.13 (unfinished)", "4.23 (unfinished)", "4.23 (unfinished)", "4.00 (unfinished)"], "moved_with_spin": false, "rise_in_the_cell's_pressure_from_start_to_top_GPa": 1.58}}], "run_times": ["a search for paths on the learned potential PET-MAD-S 1.6 (109 atoms): 5,061 s on 16 vCPUs (AMD EPYC).", "r²SCAN relaxations and elastic bands in our DFT code, for a guest in a void, 25 runs (109 atoms): 35 to 156 s each on one H100.", "searches for saddles and their ends with a learned potential, and not DFT, 13 runs (109 atoms): 83 to 242 s each on one shared H100.", "searches for lower electronic states, and single points in r²SCAN, PBEsol and RPBE, in our DFT code, 6 runs (109 atoms): 83 to 102 s each on one H100.", "a search for paths on the learned potential PET-MAD-S 1.6, 5 runs (109 atoms): 1,401 to 3,814 s each on 4 vCPUs (AMD EPYC, AMD EPYC 9755, Intel Xeon).", "r²SCAN relaxation of an element's crystal in our DFT code (1 atoms): 10 s on 8 vCPUs (AMD EPYC).", "PBEsol relaxation of an element's crystal in our DFT code (1 atoms): 7 s on 8 vCPUs (AMD EPYC).", "RPBE relaxation of an element's crystal in our DFT code (1 atoms): 7 s on 8 vCPUs (AMD EPYC).", "searches for lower electronic states, and single points in r²SCAN, PBEsol and RPBE, in our DFT code, 3 runs (108 atoms): 843 to 1,228 s each on 16 vCPUs (AMD EPYC)."]}